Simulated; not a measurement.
{"formula": "Pb4GaSb3O13", "space_group": "R3m", "property": "relaxed structure and formation energy", "method": {"name": "r²SCAN", "program": "dft", "known_error": "On oxides and halides in our tests, it missed measured formation enthalpies by 0.07 eV per atom and volumes by 1% on average. Its competing phases and elements may have used any of our builds. Put on one zero, their energies agreed within 0.13 meV per atom in nine of ten, but about one magnetic run in fifty ended in another state."}, "notes": ["A learned potential took the relaxation's first steps, and DFT finished it. No distortion of lower symmetry was looked for, except any that an order of spins or orbitals brings, so the crystal may be unstable against one.", "The values with spin–orbit coupling rest on a further run, with no atom moved. All the others leave it out. In our tests on four compounds of Pb, formation energies lay 0.12 eV per atom below measured enthalpies on average without the coupling, and 0.03 below with it.", "The hull is built from a list of measured and predicted phases of these elements, in the same method. Most of those were relaxed by a learned potential and then loosely by DFT, which in a few left the potential's cell as it was.", "Without spin–orbit coupling, which lowers free atoms of Tl, Pb, Bi and Po, the cohesive energy is too high.", "A label such as Pb1 counts that element's sites, in the structure's order.", "Our list of phases has no other structure of this formula, so none was compared.", "The relaxed crystal is itself among the listed phases, one from the Materials Project.", "The gap in r²SCAN is typically 20 to 30% too narrow, by our tests.", "With spin–orbit coupling a gap in r²SCAN is usually too narrow, so it needn't be nearer the real one than the gap without."], "structure": {"cell": {"a": 7.444, "c": 17.982}, "sites": [["Pb", "3a", 0, 0, 0], ["Pb", "9b", 0.1643, 0.8357, 0.8365], ["Ga", "3a", 0, 0, 0.5018], ["Sb", "9b", 0.1662, 0.8338, 0.336], ["O", "3a", 0, 0, 0.1261], ["O", "9b", 0.1306, 0.8694, 0.4415], ["O", "9b", 0.132, 0.868, 0.6928], ["O", "9b", 0.2007, 0.7993, 0.2296], ["O", "9b", 0.203, 0.797, 0.9801]], "relaxed_in": "r²SCAN", "before_relaxation": {"source": "a calculated one from the Materials Project", "space_group": "R3m", "cell": {"a": 7.538, "c": 18.217}, "sites": [["Pb", "3a", 0, 0, 0], ["Pb", "9b", 0.1644, 0.8356, 0.8356], ["Ga", "3a", 0, 0, 0.501], ["Sb", "9b", 0.1663, 0.8337, 0.3351], ["O", "3a", 0, 0, 0.1259], ["O", "9b", 0.1314, 0.8686, 0.4409], ["O", "9b", 0.1325, 0.8675, 0.6924], ["O", "9b", 0.2004, 0.7996, 0.2284], ["O", "9b", 0.2022, 0.7978, 0.9782]]}}, "values": {"formation_energy_eV_per_atom": -1.579, "energy_above_hull_meV_per_atom": 0, "cohesive_energy_eV_per_atom": 4.37, "band_gap_eV": 1.61, "gap_is_direct": false, "least_direct_gap_eV": 2.17, "density_g_per_cm3": 8.5, "volume_Å3_per_atom": 13.7, "magnetic_order": "none", "formation_energy_with_spin_orbit_eV_per_atom": -1.513, "band_gap_with_spin_orbit_eV": 1.49, "least_direct_gap_with_spin_orbit_eV": 2.06, "dimensions_of_bonding": 3, "is_polar": true, "nearest_neighbours_Å": {"Sb–O": 1.95, "Ga–O": 2.0, "Pb–O": 2.27}, "neighbours": {"Pb1 and Pb2": "7 O (1 at 2.27 to 2.32 and 6 at 2.62 to 2.65 Å)", "Ga": "6 O (3 at 2.00 and 3 at 2.03 Å) [GaO₆ octahedron, angles 87 to 93°]", "Sb": "6 O at 1.95 to 2.01 Å [SbO₆ octahedron, angles 86 to 94°]", "O1": "4 Pb (1 at 2.27 and 3 at 2.32 Å)", "O2 and O4": "1 Sb at 1.95 to 1.96 Å, 1 Ga at 2.00 to 2.03 Å (Sb–O–Ga 136°) and 2 Pb at 2.64 to 2.65 Å", "O3 and O5": "2 Sb at 2.00 to 2.01 Å (136 to 137° apart) and 2 Pb at 2.62 to 2.64 Å"}, "shortest_distances_of_other_pairs_Å": {"Pb–Pb": 3.62, "Ga–Sb": 3.67, "Pb–Sb": 3.69, "Sb–Sb": 3.71, "Pb–Ga": 3.72}, "lowest_mixture_of_other_formulas": [{"formula": "Pb14Sb10O39", "space_group": "Amm2", "share_of_atoms": 0.833, "formation_energy_eV_per_atom": -1.483, "structure_is_by_analogy": true}, {"formula": "Ga2O3", "space_group": "C2/m", "share_of_atoms": 0.119, "formation_energy_eV_per_atom": -2.087, "structure_is_from": "the Materials Project"}, {"formula": "PbSb2O6", "space_group": "P-31m", "share_of_atoms": 0.048, "formation_energy_eV_per_atom": -1.552, "structure_is_from": "the Materials Project"}], "energy_above_that_mixture_meV_per_atom": -20}, "measured": ["Measured on Pb2Ga0.5Sb1.5O6.5 (alloy, cubic, Fd-3m): density 8.57 g/cm³ (powder, calculated from X-ray cell)."], "notes_on_the_results": {"notes": ["Through its 7 O, Pb1 shares edges with 3 Pb and 6 Sb, and corners with 3 Pb. Through its 7 O, Pb2 shares edges with 3 Pb, 2 Ga and 4 Sb, and corners with 3 Pb. Through its 6 O, Ga shares edges with 6 Pb, and corners with 6 Sb. Through its 6 O, Sb shares edges with 6 Pb, and corners with 2 Ga and 4 Sb (Sb–O–Sb 136 to 137°).", "The formation energy is relative to fcc Pb, α-Ga, rhombohedral Sb and O₂ molecules.", "No moments survive from a start with parallel spins.", "The band gap is indirect, from a point near k = (0, 0.59, 0.32) to Γ. The least direct gap lies at Γ. Here k is in the reciprocal axes of the conventional cell."]}, "run_times": {"relaxation_and_ground_state": ["The learned potential PET-MAD, first guess at the structure, which DFT may not use (21 atoms): 13 s on 4 vCPUs (Intel Xeon).", "r²SCAN single point, 2 runs (21 atoms, 3×3×3 k-mesh): 12 s (spin-polarised) and 16 s on 4 vCPUs.", "r²SCAN relaxation (21 atoms, 3×3×3 k-mesh, 6 steps): 35 s on 4 vCPUs (Intel Xeon).", "r²SCAN relaxation (21 atoms, 5×5×5 k-mesh, 2 steps): 18 s on 16 vCPUs (Intel Xeon).", "r²SCAN single point with band energies, 3 runs (21 atoms, 3×3×3 k-mesh): from 12 s (bands at 11 k-points) to 40 s (bands at 33 k-points) on 4 vCPUs, summing to 85 s.", "r²SCAN+SOC single point with band energies, 2 runs (21 atoms, 3×3×3 k-mesh): 11 s (bands at 8 k-points) and 17 s (with a search for the band edges over many further k-points) on 16 vCPUs.", "Together these used 23 vCPU-minutes."]}}